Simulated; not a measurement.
{"formula": "BaWTeO5F2", "space_group": "P2_1/c", "property": "Seebeck coefficient against doping and temperature", "of": {"carriers": "electrons"}, "method": {"name": "Boltzmann equation at a constant relaxation time, on HSE06's bands with spin–orbit coupling, as our own script fitted them to its levels and r²SCAN's", "program": "The DFT code and BoltzTraP2 26.3.1", "known_error": "In our only tests with gaps over 1 eV in r²SCAN, on three oxides and TiCoSb, whose gaps reach 2.2 eV, it fell short of all 14 measured coefficients, typically by a third. Our checks add no k-points between the lines that a note describes, so a value can occasionally be off by several times what they show, above all where many bands cross near an edge, as in a supercell."}, "notes": ["Each mass is that of one parabolic band with as many electrons and the same conductivity or Seebeck coefficient.", "The values without an axis are for grains of all orientations side by side. In so low a symmetry the axes are the conductivity's principal ones, which are found anew at each doping and temperature.", "While one sign of carrier conducts, the coefficient depends on how the relaxation time changes with energy, and not on its length. The second set of values has scattering in proportion to the density of states, which in doped crystals missed measurements by more, nearly always falling short, and sometimes had the wrong sign.", "Doping only moves the Fermi level in the static crystal's bands, which is crude at 10²¹ per cm³. Phonon drag and polarons are left out, and whether the crystal can be so doped or so heated isn't calculated.", "The remaining notes are on the crystal's structure and ground state.", "In a wide-gap oxide of Ti, V, Nb, Ta, Mo or W, the gap in r²SCAN is typically 0 to 15% below the measured edge of absorption, by our tests."], "caution": "Some of these results are doubtful; see the notes after them.", "structure": {"cell": {"a": 5.488, "b": 9.968, "c": 12.33, "beta": 115.14}, "sites": [["Ba", "4e", 0.0793, 0.044, 0.3378], ["W", "4e", 0.3875, 0.2349, 0.641], ["Te", "4e", 0.4287, 0.6114, 0.5714], ["O", "4e", 0.2657, 0.736, 0.7684], ["O", "4e", 0.2885, 0.0984, 0.15], ["O", "4e", 0.2925, 0.1617, 0.7588], ["O", "4e", 0.2897, 0.5147, 0.408], ["O", "4e", 0.4083, 0.2495, 0.9852], ["F", "4e", 0.0002, 0.6715, 0.9718], ["F", "4e", 0.4163, 0.0309, 0.5999]], "relaxed_in": "r²SCAN", "starting_structure": "a measured one from the Crystallography Open Database"}, "values": {"net_doping_per_cm3": [1e+18, 1e+19, 1e+20, 1e+21], "seebeck_coefficient_microvolt_per_K": {"300 K": [-678, -480, -282, -82], "600 K": [-734, -536, -337, -141], "900 K": [-783, -584, -386, -195]}, "seebeck_coefficient_with_scattering_by_density_of_states_microvolt_per_K": {"300 K": [-637, -438, -244, -70], "600 K": [-715, -517, -319, -130], "900 K": [-767, -569, -371, -182]}, "seebeck_coefficient_by_axis_microvolt_per_K": {"best conducting": {"300 K": [-674, -475, -277, -75], "600 K": [-723, -524, -326, -126], "900 K": [-771, -573, -375, -184]}, "second": {"300 K": [-688, -490, -292, -91], "600 K": [-752, -554, -356, -164], "900 K": [-802, -603, -405, -214]}, "third": {"300 K": [-678, -480, -284, -94], "600 K": [-736, -537, -339, -141], "900 K": [-767, -568, -370, -171]}}, "conductivity_over_relaxation_time_1e18_per_ohm_m_s": {"300 K": [0.0061, 0.061, 0.6, 4.5], "600 K": [0.0038, 0.038, 0.37, 3.0], "900 K": [0.0029, 0.029, 0.28, 2.5]}, "conductivity_over_relaxation_time_by_axis_1e18_per_ohm_m_s": {"best conducting": {"300 K": [0.012, 0.12, 1.1, 8.2], "600 K": [0.0068, 0.067, 0.66, 5.1], "900 K": [0.0048, 0.048, 0.47, 4.0]}, "second": {"300 K": [0.0059, 0.059, 0.58, 4.6], "600 K": [0.004, 0.04, 0.4, 3.4], "900 K": [0.0033, 0.033, 0.33, 3.1]}, "third": {"300 K": [0.00092, 0.0092, 0.089, 0.68], "600 K": [0.00059, 0.0059, 0.058, 0.48], "900 K": [0.00043, 0.0043, 0.042, 0.37]}}, "fermi_level_above_the_conduction_band_bottom_eV": {"300 K": [-0.15, -0.09, -0.03, 0.05], "600 K": [-0.35, -0.23, -0.11, 0.02], "900 K": [-0.57, -0.4, -0.21, -0.02]}, "conductivity_mass_in_electron_masses": {"300 K": [4.6, 4.6, 4.7, 6.3], "600 K": [7.4, 7.4, 7.6, 9.4], "900 K": [9.8, 9.8, 10, 11]}, "seebeck_mass_in_electron_masses": {"300 K": [4.2, 4.2, 4.1, 2.9], "600 K": [3.2, 3.2, 3.2, 2.8], "900 K": [3.1, 3.1, 3.1, 3.1]}, "highest_power_factor_over_relaxation_time_1e10_W_per_m_K2_s": {"300 K": 6.0, "600 K": 6.7, "900 K": 9.5}, "doping_at_that_power_factor_per_cm3": {"300 K": 3e+20, "600 K": 5e+20, "900 K": 1e+21}, "seebeck_coefficient_at_that_power_factor_microvolt_per_K": {"300 K": -187, "600 K": -196, "900 K": -195}, "gap_of_these_bands_eV": 4.51}, "ground_state": {"method": "r²SCAN", "program": "dft", "energy_above_hull_meV_per_atom": 0, "magnetic_order": "none"}, "notes_on_the_results": {"notes": ["The bands are r²SCAN's, corrected by a fit to HSE06's own levels at 34 k-points. Near the edges the fit misses a point that is left out of it by about 1 meV, on average.", "The bands have a gap of 4.51 eV, against a gap of 3.63 eV in r²SCAN with spin–orbit coupling.", "Within 0.3 eV of their bottom, the conduction bands have minima at the zone-boundary point k = (0.5, 0, 0) (one valley), at a point near k = (0.5, 0.36, 0) (2 valleys, 0.23 eV higher) and at the zone-boundary point k = (0.5, 0, −0.5) (one valley, 0.25 eV higher). Here k is in the reciprocal axes of the conventional cell. Valleys with a barrier of under 15 meV between them count as one. Where two bands cross, the interpolation can make the crossing look like a valley.", "The sums count the calculated bands' states within 1.2 eV of the band edges, with BoltzTraP2's limit on the Fermi function's argument (fd._FD_XMAX) set to 60. For the second set, our script finds the mean squared velocity at each energy in bins of 0.005 meV, on up to eight randomly shifted k-meshes.", "BoltzTraP2 interpolated the bands from 313 k-points that symmetry leaves distinct, and misses further points near the edges by about 1 meV. The crystal's lattice planes lie up to 11.2 Å apart, so each k-point near a band edge was put on a line of 12 across the zone, at right angles to those planes. As a check, the sums were repeated with lines of half as many, and with a Fourier series that is smoother from one line to the next, each time with other random shifts. That changes the given tables of Seebeck coefficients and conductivities by 2% or less, with a coefficient's size taken as at least 86 μV/K and at most 500.", "The highest power factor is sought among the dopings of 10¹⁷ to 10²¹ per cm³ that give the coefficient the carriers' own sign, and leave the Fermi level within 0.5 eV of the gap. At 900 K it is still rising at one of those limits."]}, "run_times": {"this_property": ["r²SCAN+SOC single point with band energies, 6 runs (40 atoms, 16 k-points): from 27 s (bands at 14 k-points) to 2.7 min (bands at 37 k-points) on 16 vCPUs, summing to 6.4 min.", "Gaussian-process model of a hybrid's correction to the bands, 3 runs: 2 s each on 4 vCPUs (Intel Xeon), summing to 6 s.", "HSE06+SOC single point with band energies, 5 runs (40 atoms, 6 k-points, bands at 6 k-points, light settings): 3.0 to 5.1 min each on 32 vCPUs (Intel Xeon), summing to 21 min.", "r²SCAN+SOC single point with band energies, 5 runs (40 atoms, 16 k-points): from 1.8 min to 4.8 min (both of those: bands at 39 k-points) on 16 vCPUs (Intel Xeon), summing to 15 min.", "BoltzTraP2, band interpolation and Boltzmann transport, 3 runs (40 atoms, 22 bands): from 17 s to 17 s (both of those: 313 irreducible k-points) on 4 vCPUs (Intel Xeon), summing to 51 s.", "BoltzTraP2, band interpolation and search for valleys (40 atoms, 22 bands, 125 irreducible k-points): 1 s on 4 vCPUs (Intel Xeon).", "Together these used 17 vCPU-hours."]}}